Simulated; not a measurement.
{"formula": "MnPd", "space_group": "P4/mmm", "property": "magnetocrystalline anisotropy and orbital moments", "method": {"name": "r²SCAN with spin–orbit coupling, in the projected form, by second variation, summed by tetrahedra", "program": "dft", "known_error": "On 20 ferromagnetic metals in our tests, given their measured structures and orders, it had the measured easy direction for 16 and the anisotropy constant within a factor of two for 10, but another order can reverse its sign. r²SCAN has no unique form for spins that can tilt. On 60 random magnets with small cells, in the DFT code but with smearing, older PAW data and coarser k-meshes, the spin–orbit part in its multicollinear form, which we trust less, differed from the projected form's by a median of 21%, and had the other sign for 6. In the projected form, second variation came within 10% of self-consistent runs for 56 of the 58 of those that had both."}, "notes": ["In the calculated order, spins are opposed in all of the Mn–Mn pairs at 2.85 Å and in none at 3.63 Å. The real crystal's pattern can be another.", "The anisotropy is for 0 K, and includes the dipolar energy. We haven't tested the orbital moments against measurements.", "The remaining notes are on the crystal's structure and ground state.", "r²SCAN can give a metal moments that are too large, or that the real one lacks, and can choose the wrong order.", "r²SCAN's large moments on Mn made several metals' volumes over 5% too large in our tests."], "structure": {"cell": {"a": 2.847, "c": 3.626}, "sites": [["Mn", "1a", 0, 0, 0], ["Pd", "1d", 0.5, 0.5, 0.5]], "relaxed_in": "r²SCAN", "starting_structure": "a measured one from the Crystallography Open Database"}, "values": {"anisotropy_constant_MJ_per_m3": -0.29, "anisotropy_energy_meV_per_magnetic_atom": -0.053, "easy_plane_at_right_angles_to": "c", "direction_is_clear_of_the_k_point_error": true, "orbital_moments_μB": {"spins along c": {"Mn": 0.011}, "spins along a": {"Mn": 0.009}}}, "ground_state": {"method": "r²SCAN", "program": "dft", "energy_above_hull_meV_per_atom": 0, "magnetic_order": "antiferromagnetic"}, "notes_on_the_results": {"notes": ["Spin–orbit coupling is added to the collinear state by second variation. In r²SCAN the spin moments within atomic spheres are Mn ±4.12 μB.", "The spins lie in the plane at right angles to c. Along c they cost 0.053 meV per magnetic atom more, so K = −0.288 MJ/m³, to within about 0.021 from the k-points and how they are summed.", "In meV per magnetic atom, the energy along a less that along c is made of −0.163 from spin–orbit coupling in second variation with smearing, −0.001 from removing the smearing and +0.111 from the dipolar fields between the atoms (without a sample's shape). Half the change in each element's spin–orbit energy is Mn −0.102, Pd −0.058. That splits what two elements cause together equally between them, and would add up to the first part if second order were exact.", "Orbital moments are means over a site's atoms, projected on orthogonalised (Löwdin) atomic orbitals, in second variation, and positive where parallel to the atom's spin.", "The dipolar part is summed over the spin density of the run without spin–orbit coupling. It leaves out each atom's field on itself, taking an atom to be all the points that lie nearest to it. With touching spheres as the atoms, it would be +0.112 meV per magnetic atom, in place of +0.111.", "In its projected form, r²SCAN sees the spin density only along the direction that is being tested, so a tilt of the spins away from that direction has no exchange field.", "The finest k-mesh has 5,488 points. The directions' energies are summed on it by tetrahedra, which have no smearing but converge more slowly with the k-mesh. The density, the spin and orbital moments and the elements' shares have a Gaussian smearing of 0.1 eV. The PAW data and the cutoff, of 528 eV, are the defaults of the DFT code."]}, "run_times": {"this_property": ["r²SCAN single point (4 atoms, 686 k-points, spin-polarised): 9 s on 4 vCPUs (Intel Xeon).", "NumPy and SciPy, dipolar sum over the spin density: 2 s on 4 vCPUs (Intel Xeon).", "r²SCAN single point with force-theorem magnetic anisotropy, continued from the converged state (4 atoms, 686 k-points, 5,488-point k-mesh for the non-self-consistent bands, spin-polarised): 88 s on 4 vCPUs (Intel Xeon).", "Together these used 6.6 vCPU-minutes."]}}